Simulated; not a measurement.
{"formula": "Rb2TcI2Cl4", "space_group": "I4/mmm", "property": "Bader charges", "method": {"name": "r²SCAN+rVV10, with Bader's analysis of the density", "program": "our DFT code", "known_error": "In our tests on over 100 crystals, our DFT code's and VASP's mean charges of an element differed by 0.01 e in the median, and by about 0.3 e at most, in perchlorates, where our DFT code's match a calculation with all the electrons."}, "notes": ["A Bader charge is not an oxidation state: in a salt it's usually smaller, and in an alloy it also counts how the atoms share the space.", "Our own script averages the atoms' charges, and gives any maximum of the density on a bond between two like atoms of a non-metal or metalloid to those atoms.", "The values leave out spin–orbit coupling.", "The remaining notes are on the crystal's structure and ground state.", "Without a U, the gap in r²SCAN+rVV10 of a compound with moments on an open d shell can be several times too narrow.", "With spin–orbit coupling a gap in r²SCAN+rVV10 is usually too narrow, so it needn't be nearer the real one than the gap without.", "r²SCAN+rVV10 can choose the wrong magnetic order, or give one to a crystal that really has none."], "structure": {"cell": {"a": 7.489, "c": 10.109}, "sites": [["Rb", "4d", 0, 0.5, 0.25], ["Tc", "2a", 0, 0, 0], ["I", "4e", 0, 0, 0.2706], ["Cl", "8h", 0.2232, 0.2232, 0]], "relaxed_in": "r²SCAN+rVV10", "starting_structure": "a calculated one from the Alexandria database"}, "values": {"mean_charges_e": {"Rb": 0.87, "Tc": 1.5, "I": -0.4, "Cl": -0.61}, "mean_basin_volumes_Å3": {"Rb": 28.8, "Tc": 13.4, "I": 43.8, "Cl": 31.2}}, "ground_state": {"method": "r²SCAN+rVV10", "program": "our DFT code", "energy_above_hull_meV_per_atom": 22, "magnetic_order": "antiferromagnetic"}, "run_times": {"this_property": ["Our DFT code, r²SCAN+rVV10 single point with Bader charges (18 atoms, 64 k-points, spin-polarised): 32 s on 16 vCPUs (Intel Xeon)."]}}